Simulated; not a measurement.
{"formula": "SnSbTe3", "space_group": "P2_1/m", "property": "relaxed structure and formation energy", "method": {"name": "r²SCAN+rVV10", "program": "dft", "known_error": "On layered crystals in our tests, it missed measured formation enthalpies by 0.08 eV per atom and volumes by 1.9% on average. Its competing phases and elements may have used any of our builds. Put on one zero, their energies agreed within 0.13 meV per atom in nine of ten, but about one magnetic run in fifty ended in another state."}, "notes": ["A learned potential took the relaxation's first steps, and DFT finished it. No distortion of lower symmetry was looked for, except any that an order of spins or orbitals brings, so the crystal may be unstable against one.", "The values with spin–orbit coupling rest on a further run, with no atom moved. All the others leave it out.", "The hull is built from a list of measured and predicted phases of these elements, in the same method. Most of those were relaxed by a learned potential and then loosely by DFT, which in a few left the potential's cell as it was.", "The states at the Fermi level are averaged over about 0.1 eV.", "A label such as Te1 counts that element's sites, in the structure's order.", "The formation energy is relative to grey Sn, rhombohedral Sb and trigonal Te.", "Our list of phases has no other structure of this formula, so none was compared."], "structure": {"cell": {"a": 7.295, "b": 4.27, "c": 10.387, "beta": 90.48}, "sites": [["Sn", "2e", 0.0859, 0.25, 0.1882], ["Sb", "2e", 0.41, 0.25, 0.807], ["Te", "2e", 0.0747, 0.25, 0.6462], ["Te", "2e", 0.4241, 0.25, 0.3543], ["Te", "2e", 0.749, 0.25, 0.9994]], "relaxed_in": "r²SCAN+rVV10", "before_relaxation": {"source": "a calculated one from the Alexandria database", "space_group": "P2_1/m", "cell": {"a": 7.382, "b": 4.31, "c": 10.573, "beta": 91.06}, "sites": [["Sn", "2e", 0.0871, 0.25, 0.1886], ["Sb", "2e", 0.4089, 0.25, 0.808], ["Te", "2e", 0.072, 0.25, 0.6474], ["Te", "2e", 0.4279, 0.25, 0.3526], ["Te", "2e", 0.7472, 0.25, 0.9998]]}}, "values": {"formation_energy_eV_per_atom": -0.175, "energy_above_hull_meV_per_atom": 8, "cohesive_energy_eV_per_atom": 2.93, "band_gap_eV": 0.0, "states_at_fermi_level_per_eV_per_atom": 0.47, "unenhanced_sommerfeld_coefficient_mJ_per_K2_per_mol_of_atoms": 1.11, "density_g_per_cm3": 6.4, "volume_Å3_per_atom": 32.36, "magnetic_order": "none", "formation_energy_with_spin_orbit_eV_per_atom": -0.169, "band_gap_with_spin_orbit_eV": 0.0, "states_at_fermi_level_with_spin_orbit_per_eV_per_atom": 0.48, "dimensions_of_bonding": 2, "is_polar": false, "nearest_neighbours_Å": {"Sb–Te": 2.95, "Sn–Te": 2.99}, "neighbours": {"Sn": "6 Te at 2.99 to 3.14 Å [SnTe₆ octahedron, angles 85 to 93°]", "Sb": "6 Te at 2.95 to 3.17 Å [SbTe₆ octahedron, angles 84 to 93°]", "Te1": "1 Sb at 2.95 Å and 2 Sn at 2.99 Å", "Te2": "2 Sb at 2.98 Å and 1 Sn at 3.00 Å", "Te3": "3 Sn (1 at 3.13 and 2 at 3.14 Å) and 3 Sb (2 at 3.16 and 1 at 3.17 Å)"}, "lowest_mixture_of_other_formulas": [{"formula": "SnSb6Te10", "space_group": "R-3m", "share_of_atoms": 0.567, "formation_energy_eV_per_atom": -0.151, "structure_is_by_analogy": true}, {"formula": "Sn3Te4", "space_group": "R-3m", "share_of_atoms": 0.389, "formation_energy_eV_per_atom": -0.252, "structure_is_from": "Alexandria"}, {"formula": "Te", "share_of_atoms": 0.044}], "energy_above_that_mixture_meV_per_atom": 8}, "notes_on_the_results": {"notes": ["Through its 6 Te, Sn shares edges with 4 Sn and 5 Sb, and corners with 3 Sb. Through its 6 Te, Sb shares edges with 5 Sn and 4 Sb, and corners with 3 Sn.", "The strongest bonds, judged by their lengths, form layers, and the shortest contact between those is Te–Te at 3.86 Å.", "The relaxed crystal is itself among the listed phases, one from Alexandria.", "No moments survive from a start with parallel spins."]}, "run_times": {"relaxation_and_ground_state": ["The learned potential PET-MAD, first guess at the structure, which DFT may not use (10 atoms): 22 s on 4 vCPUs (AMD EPYC).", "r²SCAN+rVV10 single point (10 atoms, 30 k-points, spin-polarised): 6 s on 16 vCPUs (AMD EPYC).", "r²SCAN+rVV10 single point, 2 runs (10 atoms, 120 k-points, light settings): 11 s and 13 s (spin-polarised) on 4 vCPUs.", "r²SCAN+rVV10 relaxation (10 atoms, 120 k-points, 9 steps): 84 s on 4 vCPUs (AMD EPYC).", "r²SCAN+rVV10 relaxation (10 atoms, 270 k-points, 8 steps): 25 s on 16 vCPUs (AMD EPYC).", "r²SCAN+rVV10 single point with band energies (10 atoms, 144 k-points, bands at 222 k-points): 11 s on 16 vCPUs (AMD EPYC).", "r²SCAN+rVV10 single point with density of states (10 atoms, 72 k-points, 576-point k-mesh for the density of states): 64 s on 4 vCPUs (Intel Xeon Platinum 8175M).", "r²SCAN+rVV10+SOC single point with density of states (10 atoms, 72 k-points, 576-point k-mesh for the density of states): 52 s on 16 vCPUs (AMD EPYC).", "Together these used 38 vCPU-minutes."]}}